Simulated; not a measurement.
{"formula": "MgTeF6", "space_group": "R-3", "property": "effective masses", "method": {"name": "r²SCAN without spin–orbit coupling or phonons, as the bare bands' conductivity masses, averaged over each edge's carriers at 300 K", "program": "The DFT code and BoltzTraP2 26.3.1", "known_error": "We have no test on bands as narrow as its holes', whose masses depend strongly on the functional, and whose real carriers often hop as small polarons, while in our tests the electrons' masses of 12 semiconductors were 8% off HSE06's."}, "notes": ["A carrier's mass is the harmonic mean over directions.", "The distance to the next band is the least at one k-point, among the states within 0.1 eV of the edge.", "Spin–orbit coupling on its heavy atoms can change the masses markedly.", "Coordinates of k are in the reciprocal axes of the conventional cell.", "The remaining notes are on the crystal's structure and ground state.", "The gap of a halide in r²SCAN is typically 25 to 35% too narrow, by our tests.", "With spin–orbit coupling a gap in r²SCAN is usually too narrow, so it needn't be nearer the real one than the gap without."], "values": {"electron_mass_mₑ": 1.5, "electron_masses_by_direction_mₑ": {"in the ab plane": 1.5, "along c": 1.4}, "electron_density_of_states_mass_mₑ": 2.0, "effective_density_of_conduction_states_at_300_K_per_cm3": 7.1e+19, "conduction_bottom_at": "zone-boundary point k = (0, 0, 1.5)", "distance_to_the_next_conduction_band_eV": 0.52, "hole_mass_mₑ": 6.5, "hole_masses_by_direction_mₑ": {"in the ab plane": 18, "along c": 2.9}, "hole_density_of_states_mass_mₑ": 18, "effective_density_of_valence_states_at_300_K_per_cm3": 1.9e+21, "valence_top_at": "near k = (0.25, −0.21, 1.48)", "distance_to_the_next_valence_band_eV": 2.52}, "structure": {"cell": {"a": 5.287, "c": 14.192}, "sites": [["Mg", "3a", 0, 0, 0], ["Te", "3b", 0, 0, 0.5], ["F", "18f", 0.0094, 0.3838, 0.7482]], "relaxed_in": "r²SCAN", "starting_structure": "a calculated one, made by putting other elements into a structure from the Materials Project or the Crystallography Open Database and relaxing it with the learned potential PET-OMat"}, "ground_state": {"method": "r²SCAN", "program": "dft", "energy_above_hull_meV_per_atom": 101, "magnetic_order": "none"}, "run_times": {"this_property": ["r²SCAN single point with band energies, 2 runs (8 atoms, 98 k-points): 6 s (bands at 1 k-point) and 9 s (bands at 78 k-points) on 4 vCPUs (AMD EPYC).", "r²SCAN single point with band energies, 4 runs (8 atoms, 98 k-points): from 7 s (bands at 291 k-points) to 8 s (bands at 320 k-points) on 16 vCPUs, summing to 30 s.", "BoltzTraP2, band interpolation and Boltzmann transport (8 atoms, 2 bands, 599 irreducible k-points): 9 s on 4 vCPUs (AMD EPYC).", "Together these used 9.6 vCPU-minutes."]}}